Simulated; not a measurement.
{"formula": "MnAu3In", "space_group": "P2_1/m", "property": "altermagnetism and spin splitting", "method": {"name": "r²SCAN", "program": "dft", "known_error": "Its classing of a given order agreed with a second analysis for all 137 antiferromagnets in our tests, so it is as sure as the calculated order and structure."}, "notes": ["The values leave out spin–orbit coupling.", "The remaining notes are on the crystal's structure and ground state.", "r²SCAN can give a metal moments that are too large, or that the real one lacks, and can choose the wrong order."], "values": {"is_altermagnet": false, "largest_spin_moment_within_a_sphere_μB": 4.24}, "structure": {"cell": {"a": 4.973, "b": 4.922, "c": 7.726, "beta": 108.88}, "sites": [["Mn", "2e", 0.1223, 0.25, 0.2876], ["Au", "2e", 0.5273, 0.25, 0.109], ["Au", "2e", 0.7186, 0.25, 0.5026], ["Au", "2e", 0.9195, 0.25, 0.8994], ["In", "2e", 0.3158, 0.25, 0.7023]], "relaxed_in": "r²SCAN", "starting_structure": "a calculated one from the Alexandria database"}, "ground_state": {"method": "r²SCAN", "program": "dft", "energy_above_hull_meV_per_atom": 47, "magnetic_order": "antiferromagnetic"}, "notes_on_the_results": {"notes": ["In the calculated order, spins are opposed in all of the Mn–Mn pairs at 4.57 Å and in all at 4.79 Å. The real crystal's pattern can be another.", "It isn't an altermagnet, since a translation takes one spin's atoms to the other's, which makes the two spins' bands the same at every k-point. None of the orders that were searched is one.", "The remaining notes are on the crystal's structure and ground state.", "Against the structure on which the magnetic orders were first compared, the lowest one's relaxation shifts atoms by up to 0.04 Å."]}}